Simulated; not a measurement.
{"formula": "CsPaTeO6", "space_group": "Imma", "property": "band gap", "method": {"name": "HSE06, without phonons or spin–orbit coupling, but for the values that name the coupling", "program": "dft", "known_error": "In our three tests on gaps that end in an empty f level, HSE06 without spin–orbit coupling lay 0 to 1.1 eV above the measured optical gap."}, "notes": ["The change that spin–orbit coupling makes to the gap is from HSE06 made self-consistent with it.", "Coordinates of k are in the reciprocal axes of the conventional cell.", "The remaining notes are on the crystal's structure and ground state.", "Few compounds of Pa have been made, so a missing competing phase is likelier than usual."], "structure": {"cell": {"a": 7.39, "b": 7.933, "c": 10.935}, "sites": [["Cs", "4e", 0, 0.25, 0.6149], ["Pa", "4a", 0, 0, 0], ["Te", "4c", 0.25, 0.25, 0.25], ["O", "4e", 0, 0.25, 0.3083], ["O", "4e", 0, 0.25, 0.9269], ["O", "16j", 0.2044, 0.0789, 0.1312]], "relaxed_in": "r²SCAN", "starting_structure": "a calculated one from the Alexandria database"}, "values": {"band_gap_eV": 4.0, "gap_type": "direct", "valence_top_at": "zone-boundary point k = (0, 0, 1)", "conduction_bottom_at": "zone-boundary point k = (0, 0, 1)", "least_direct_gap_eV": 4.0, "band_gap_with_spin_orbit_eV": 3.89, "least_direct_gap_with_spin_orbit_eV": 3.89}, "ground_state": {"method": "r²SCAN", "program": "dft", "energy_above_hull_meV_per_atom": 0, "band_gap_eV": 2.81, "band_gap_with_spin_orbit_eV": 2.71, "magnetic_order": "none"}, "run_times": {"this_property": ["HSE06 single point with band energies (18 atoms, 3×3×3 k-mesh, bands at 5 k-points): 89 s on 16 vCPUs (Intel Xeon).", "HSE06 single point (18 atoms, 16 k-points): 25 s on 16 vCPUs (AMD EPYC).", "HSE06+SOC single point (18 atoms, 16 k-points): 4.2 min on 16 vCPUs (Intel Xeon).", "Together these used 97 vCPU-minutes."]}}